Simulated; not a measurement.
{"formula": "Ag4ICl8", "space_group": "C2/m", "property": "orbital make-up of the electronic states", "method": {"name": "r²SCAN+rVV10, with Löwdin's projections of the states", "program": "our DFT code", "known_error": "In our tests on 61 crystals, our DFT code and VASP agreed within 0.05 eV on a centre and 1 point on a share nine times in ten, but another choice of orbitals often changes a share by 10 to 60% of itself, and typically moves a centre by 0.1 eV, or by 0.3 for an early metal's d and 0.7 for a metal's p."}, "notes": ["Our DFT code projects the states on free atoms' orbitals, made orthogonal by Löwdin's method, and our own script averages over energy, so counts and shares are approximate.", "A shell's centre is the mean energy of the middle 80% of its filled states, over all its element's atoms, and its marks are the means around their 10% and 90% points. Its count includes its share of the bonds, so a formally empty shell has one too.", "Energies are from the Fermi level, and states are counted down to −12 eV, or −17 for I 5p and Cl 3p. A shell may have gaps between its marks, so its centre is a mean and needn't be a level. Weight in a distant band can pull a mark far out, and the centre too.", "Densities of states are of both spins, and are converged to about 5%, except beside narrow peaks and in dips. Those at the Fermi level are averaged over about 0.1 eV, so beside a steep edge they take in its tail.", "The rest of the states lies in shells that aren't named, such as most elements' outer s, or in no orbital, as between the atoms. Most metals' empty p shells aren't projected on, so their neighbours' counts and shares take in part of that weight.", "These states are calculated without spin–orbit coupling, which would split I 5p.", "The remaining notes are on the crystal's structure and ground state.", "Without a U, r²SCAN+rVV10 can turn an insulating oxide or halide with moments into a metal.", "r²SCAN+rVV10 can give a metal moments that are too large, or that the real one lacks, and can choose the wrong order."], "caution": "The crystal's structure or ground state is in some doubt; see the notes after the results.", "values": {"filled_shells": {"Ag 4d": {"electrons_per_atom": 9.8, "centre_eV": -2.69, "lower_mark_eV": -4.4, "upper_mark_eV": -1.0}, "I 5p": {"electrons_per_atom": 4.0, "centre_eV": null, "lower_mark_eV": null, "upper_mark_eV": -1.1}, "Cl 3p": {"electrons_per_atom": 5.5, "centre_eV": -3.07, "lower_mark_eV": -5.1, "upper_mark_eV": -1.0}}, "states_at_the_fermi_level_per_eV_per_atom": 0.39, "mean_states_per_eV_per_atom_in_ranges_from_the_fermi_level": {"−1.5 to 0 eV": 0.7, "−0.3 to 0 eV": 0.53, "0 to 0.3 eV": 0.26, "0 to 1.5 eV": 0.17}, "shares_at_the_fermi_level_percent": {"Cl 3p": 55, "Ag 4d": 43, "the rest": 2}, "states_at_the_fermi_level_per_eV_per_atom_of_its_element": {"Ag 4d": 0.55, "I 5p": 0.015, "Cl 3p": 0.35}}, "structure": {"cell": {"a": 13.728, "b": 7.288, "c": 7.94, "beta": 118.27}, "sites": [["Ag", "2a", 0, 0, 0], ["Ag", "2b", 0, 0.5, 0], ["Ag", "4e", 0.25, 0.25, 0], ["I", "2c", 0, 0, 0.5], ["Cl", "4i", 0.2142, 0, 0.184], ["Cl", "4i", 0.2997, 0, 0.8197], ["Cl", "8j", 0.0073, 0.2503, 0.7314]], "relaxed_in": "r²SCAN+rVV10", "starting_structure": "a calculated one from the Alexandria database"}, "ground_state": {"method": "r²SCAN+rVV10", "program": "our DFT code", "energy_above_hull_meV_per_atom": 51, "magnetic_order": "antiferromagnetic", "kind_of_order_is_decided_in_this_method": false}, "notes_on_the_results": {"notes": ["Part of I 5p lies far down, among the s bands, which pull its lower mark down to −9.1 eV, and can pull its centre too, which comes out at −4.32 eV, so neither is given as a value.", "Within 1.5 eV of the Fermi level the density of states, per eV and atom and averaged over about 0.1 eV, is highest (1.01) at −0.90 eV. It stays above half of that from −1.38 to −0.68 eV. Unaveraged, it is under 0.002, as in a gap or a very light band, from about +0.23 to +1.03 eV.", "The remaining notes are on the crystal's structure and ground state.", "The magnetic order is undecided, since the lowest states are too close to rank with confidence.", "The ground state's Fermi level lies about 0.2 eV below a gap of about 0.8 eV, with 2 holes between them for every 26 atoms."]}, "run_times": {"this_property": ["Our DFT code, r²SCAN+rVV10 single point with density of states (26 atoms, 75 k-points, 486-point k-mesh for the density of states, spin-polarised): 4.2 min on 16 vCPUs (Intel Xeon)."]}}